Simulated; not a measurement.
{"formula": "V4GaAl4", "space_group": "I4/mmm", "property": "electric field gradients and quadrupole couplings", "method": {"name": "r²SCAN", "program": "dft", "known_error": "In our tests on 74 crystals, none a known magnet or with a U, 83 quadrupole couplings lay typically 10% from the measured ones, but small ones can be far off, and in four salts with nearly degenerate d orbitals Fe's Mössbauer splittings were mostly 1.6 to 3 times too large."}, "notes": ["The gradients are for atoms at rest. Vzz is the tensor's principal value of largest size. A coupling is the size of eQVzz/h, for the isotope's tabulated quadrupole moment Q (Stone, IAEA, INDC(NDS)-0833, 2021).", "The gradients are those of the magnetic state, whose order, uneven filling of the orbitals or slight distortion can give a site a gradient or an asymmetry that the structure's symmetry forbids. Where it makes a site's atoms differ, the largest is given. An NQR line leaves out the hyperfine field of that order, which would split it.", "The remaining notes are on the crystal's structure and ground state.", "r²SCAN's large moments on V made several metals' volumes over 5% too large in our tests."], "caution": "Some of these results are doubtful; see the notes after them.", "values": {"sites": {"V": {"Vzz_1e21_V_per_m2": 1.41, "asymmetry": 0.83, "isotope": "51V", "quadrupole_coupling_size_MHz": 1.78, "highest_NQR_line_MHz": 0.353}, "Ga": {"Vzz_1e21_V_per_m2": 4.89, "asymmetry": 0.0, "isotope": "69Ga", "quadrupole_coupling_size_MHz": 20.2, "highest_NQR_line_MHz": 10.1}, "Al": {"Vzz_1e21_V_per_m2": -1.9, "asymmetry": 0.61, "Vzz_axis": "at right angles to c", "isotope": "27Al", "quadrupole_coupling_size_MHz": 6.72, "highest_NQR_line_MHz": 1.9}}}, "structure": {"cell": {"a": 8.51, "c": 3.649}, "sites": [["V", "8i", 0.3244, 0, 0], ["Ga", "2a", 0, 0, 0], ["Al", "8h", 0.3313, 0.3313, 0]], "relaxed_in": "r²SCAN", "starting_structure": "a calculated one from the Alexandria database"}, "ground_state": {"method": "r²SCAN", "program": "dft", "energy_above_hull_meV_per_atom": 105, "magnetic_order": "antiferromagnetic"}, "notes_on_the_results": {"notes": ["By Löwdin's projections, Al's p orbital along the axis of Vzz holds 0.92 electrons, and the two across it 0.73 each on average. These counts move charge from anions to cations, so they compare only between sites with like neighbours, and to about 0.03 electron. In our tests an imbalance of under 0.2 electron followed the gradient poorly.", "At V and Ga, a coarser mesh of k-points may change the gradient by up to a quarter, or by 0.04 × 10²¹ V/m² where it is small.", "Where the asymmetry is near 1, Vzz's sign and axis say little.", "The remaining notes are on the crystal's structure and ground state.", "Only some starts reach its moments, and DFT often gives such a metal moments that the real one lacks, so this one's may not be real."]}, "run_times": {"this_property": ["r²SCAN single point with electric field gradients, 2 runs (9 atoms, spin-polarised): 44 s (1,440 k-points) and 1.7 min (3,000 k-points) on 16 vCPUs (Intel Xeon).", "r²SCAN single point (9 atoms, 648 k-points, spin-polarised): 19 s on 16 vCPUs (AMD EPYC).", "Together these used 44 vCPU-minutes."]}}